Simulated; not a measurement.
{"title": "A matched pair for the selective deposition of HfO₂: Hf(NMe₂)₄, with toluidine as the inhibitor, on Ru(0001) and on HfO₂", "precursor": "Hf(NMe₂)₄ [tetrakis(dimethylamido)hafnium]", "inhibitor": "toluidine [p-toluidine]", "series": ["Selective deposition: Hf(NMe₂)₄ [tetrakis(dimethylamido)hafnium], after each inhibitor, on two surfaces. The first is bare Ru(0001), and the second is amorphous HfO₂ with 6.7 OH per nm²"], "method": "Plane-wave PAW DFT, on periodic slabs. Learned potentials quenched any glass and proposed the poses and paths, and r²SCAN+rVV10 refined the lowest, so it gives the structures, bond lengths and charges. The other functionals' energies are single points on those structures, with hybrids only where the slab has a gap. A lower pose or path may exist, and only a few sorts of first reaction were searched. On a layer those were up to three sorts at what is left of the surface, and one attack on the inhibitor.", "known_errors": "Such calculations failed our test of whether they predict a measured selectivity. A kinetic rule, which we fixed beforehand, turned their energies into a call of growth on one surface, on the other, or with no selectivity. It was right for 22 of 50 published cases (44%), where always saying “no selectivity” is right for 25. Of the 25 selective cases it got 6 and had 3 backwards, and it called 9 of the other 25 selective. Where all the functionals agreed it was right for 19 of 38. On 24 further cases it got 11, as does that same guess. This tests the slabs, the energies and that rule together, and says nothing of any one energy's accuracy. The simpler comparisons of rates that are given here weren't tested themselves, and neither they nor the methods' agreement should be read as a forecast of whether or where a film grows. Each surface is one small, ideal patch, which is taken to stay as it is. A rate is that of the most reactive site that was found, however scarce, so a face with few such sites can seem as reactive as one with many. Steps, grain boundaries, dirt, later reactions, the precursor's decomposition in the gas and the growth of nuclei are left out, so a ratio of first steps' rates isn't a film's selectivity. This method's transition states missed our check against measurements: r²SCAN+rVV10 put 18 of 19, mostly of small molecules on silicon and metals, lower against the gas than experiments do, and was off by 0.38 eV on average (76% of their mean size, or 3.7 decades in a rate at 250 °C), and rev-vdW-DF2 by 0.30 eV (59%). A second check judged r²SCAN+rVV10's mean errors by pass marks that we fixed beforehand. Its measurements are mostly of small molecules, and its desorptions mostly of weakly bound ones, near 200 K. The 55 free-energy barriers to desorption from metals were 22% off, mostly too high, which passes, but is no better than guessing one value for all (rev-vdW-DF2 was 30% off, mostly too low, and misses). Without Au and Ag r²SCAN+rVV10's error is 32%, which would miss. The 31 on bare oxides and graphite were 18% off, which passes (rev-vdW-DF2 was 29% off, and misses). The 20 prefactors of desorption were 1.5 decades off, mostly too high, which only just passes, but is no better than guessing one value for all. The 16 free-energy barriers to a first reaction on metals were 26% off, mostly too low, which misses (rev-vdW-DF2 was 26% off, mostly too low, and misses). The 14 free-energy barriers to a layer's decomposition on metals were 51% off, mostly too high, which misses, and is no better than guessing one value for all (rev-vdW-DF2 was 50% off, and misses). The worst was four times too high, in a perfect layer that left its fragments no free site, and 3 more layers gave no value. The 10 chances that a precursor reacts at a collision were 4.2 decades off, too high in 8, which misses, and is no better than guessing one value for all (rev-vdW-DF2 was 4.0 decades off, too high in 8, and misses). About half of those references are our estimates from the dose that saturates a face, whereas the calculation is for its best site. The 12 chances that H₂ or CH₄ reacts at a collision with a metal were 1.6 decades off, too high in 12, which passes (rev-vdW-DF2 was 1.0 decades off, too high in 10, and passes). The 43 full layers' densities were 27% off, which misses. On metals the outcome was right for 42 of 43 molecules that react on heating, and 18 of 27 that leave whole, which misses. Another 5 of its slowest cases hadn't ended. No rate was checked for a precursor of Mo, Ru or Hf, on a native oxide, or for any precursor on a layer.", "definitions": "Energies are electronic ones, in eV, with no zero-point term. A binding energy, a top and a reaction energy count from the surface and the molecule apart, and are negative where they lie lower. A reaction's top is its highest saddle, or what stands in for one, and its products may lie higher still. Its barrier is that top above the whole molecule's bound state, as it's given. No barrier was searched between that state and the gas or a path's start, so the desorption barrier is taken as the binding's size. A reaction's values are those of the site where its path was followed, and its product may lie lower at another. A table of the fastest reaction's rates takes each method's own fastest at each temperature. But on a layer each reaction's way in from the gas was followed too, and gives the top where it's the harder step. A layer's loss counts from the intact layer, with any co-reactant apart. It's that of one of the better-held molecules, so a weaker one may go sooner, and the last ones later. A method that has no value for it is given r²SCAN+rVV10's in the fates. Those and the uptakes are a freshly dosed layer's, before any co-reactant. A star marks what is bound to the surface, and ·H a molecule or ligand that has taken up a hydrogen.", "rates": {"about": "Rates are by transition-state theory, from each named method's energies on r²SCAN+rVV10's structures, with a value for each temperature. The spread is the range of the methods' logarithms. rev-vdW-DF2 and optB88-vdW are close kin, so their agreement shows little. Gases are ideal, with their translation, rigid rotation, symmetry number and spin. Calculated vibrations are r²SCAN+rVV10's harmonic ones, of the whole molecule and of the surface's light atoms that it engages. A small imaginary one counts as real, and any under 50 cm⁻¹ is raised to that. Estimated vibrations come from a rule of ours, which turns a gas's rigid motions into soft vibrations and is fitted to calculated ones, so their prefactors are only typical ones. On 919 calculated states, most of them outside that fit, it misses the free energy's thermal part by 12% on average (about 13-fold in a rate at 280 °C), and by far more with bulky ligands, so it's shifted to match a like calculated state where there is one. For a bulky precursor that is bonded or reacting on an insulator's layer, that shift instead comes from fits of ours to how tightly its structure is held, made on about 4,000 calculated states. With each face left out in turn, they miss those states' thermal part by 5% on average (about threefold in a rate at 250 °C). They're less sure in the most crowded states, and at a top that is no saddle. On a conductor's layer the same fits are used, and are less sure, since they were made on insulators. They're corrected there by half of their mean miss on the clean face, for that precursor or else for others. Every site is taken to cover 0.2 nm², to match the calculated one, to ignore its neighbours and to trap each molecule that strikes it while it's empty. Desorption follows from that by detailed balance. “At once” marks a constant over kT/h, about 10¹³ s⁻¹, where this theory fails and no spread is given. A reaction's rate is how fast an unreacted site is converted for good, if that were its only reaction. A product can fall back until its by-product leaves, or until a further step uses it up, which is assumed to take a second. Only the time that a site spends unreacted is counted, so a rate can exceed that step's. A layer's group that leaves as a molecule counts as lost only once it's in the gas. An H atom that splits off an arriving molecule on a metal is assumed not to return. The rate includes the wait for a molecule, so it can't exceed the collisions, and methods that all reach that limit may still differ on the barrier. Tunnelling, other conformers and a weakly bound molecule's free gliding are left out, so the spread isn't the whole error. These are single steps on an ideal face, and not rates of growth.", "celsius": [150, 250, 350], "pressures_Pa": {"inhibitor": 100}}, "surfaces": {"Ru(0001)": {"is": "bare Ru(0001)", "work_function_eV": {"r²SCAN+rVV10": 5.15}}, "HfO₂": {"is": "amorphous HfO₂ with 6.7 OH per nm²", "note": "This is one patch of 1.2 nm² of one glass, whose sites differ from each other and from other patches'.", "slab's_band_edges_from_the_vacuum_eV": {"r²SCAN+rVV10": {"highest_filled": -5.69, "lowest_empty": -1.4}, "HSE06-D3(BJ)": {"highest_filled": -6.39, "lowest_empty": -1.07}}}}, "precursor_on_the_clean_surfaces": {"Ru(0001)": {"cell": "1.01 nm², 64 atoms before the gas, 3×3 k-points and 510 eV", "doubts": ["Some of these results are doubtful; see the notes after them."], "whole_molecule": {"held_by": "3 bonds between its Hf and the face's Ru and 3 bonds between its N and the face's Ru", "shortest_distances_Å": {"its Hf to the face's Ru": 2.85, "its N to the face's Ru": 2.22}, "its_most_stretched_bond": "Hf–N, by 5%", "bader_charge_of_the_bound_molecule_e": 0.01, "binding_energy_eV": {"r²SCAN+rVV10": -4.0, "rev-vdW-DF2": -3.24, "optB88-vdW": -3.21, "spread": "0.79 eV (20%)"}, "vibrations": "calculated", "desorption": {"log10_rate_constant_per_second": {"r²SCAN+rVV10": [-23.9, -14.8, -8.6], "rev-vdW-DF2": [-14.8, -2.5], "optB88-vdW": [-14.5, -7.2, -2.3]}}}, "fastest_reaction_by_r²SCAN+rVV10_at_250_C": {"equation": "Hf(NMe₂)₄ → C₈H₂₃HfN₄* + H*, by C–H scission", "doubts": ["Some of these results are doubtful; see the notes after them."], "sort": "scission of one of its C–H bonds", "lengths_at_its_top_Å": {"C–H, parting": 1.52}, "bader_charge_of_the_gas's_atoms_at_its_end_e": -0.48, "barrier_eV": {"r²SCAN+rVV10": 0.43, "rev-vdW-DF2": 0.4, "optB88-vdW": 0.49, "spread": "0.09 eV (21%)"}, "reaction_energy_eV": {"r²SCAN+rVV10": -4.51, "rev-vdW-DF2": -3.7, "optB88-vdW": -3.55, "spread": "0.96 eV (21%)"}, "vibrations": "calculated", "notes_on_the_results": {"doubts": ["On its path the molecule comes near its periodic image, so the values include that contact."]}}, "log10_rate_of_the_fastest_reaction_per_site_per_second": {"r²SCAN+rVV10": [4.1, 4.1, 4.0], "rev-vdW-DF2": [4.1, 4.1, 4.0], "optB88-vdW": [4.1, 4.1, 4.0], "spread": [0.0, 0.0, 0.0]}, "other_reactions": [{"equation": "Hf(NMe₂)₄ → Hf(NMe₂)₃* + NMe₂*", "doubts": ["Some of these results are doubtful; see the notes after them."], "r²SCAN+rVV10": {"reaction_energy_eV": -3.94}, "notes_on_the_results": {"doubts": ["At 250 °C its product mostly falls back.", "On its path the molecule comes near its periodic image, so the values include that contact."]}}], "notes_on_the_results": {"doubts": ["The bound molecule comes within 2.8 Å of its periodic image, so its energy includes that contact."]}}, "HfO₂": {"cell": "1.19 nm², 105 atoms before the gas, 1×1 k-points and 540 eV", "doubts": ["Some of these results are doubtful; see the notes after them."], "whole_molecule": {"held_by": "1 bond between its Hf and the face's O, 1 bond between its N and the face's Hf and 1 hydrogen bond between its N and the face's H", "shortest_distances_Å": {"its Hf to the face's O": 2.13, "its N to the face's Hf": 2.33, "its N to the face's H": 1.88}, "its_most_stretched_bond": "Hf–N, by 11%", "bader_charge_of_the_bound_molecule_e": 0.07, "binding_energy_eV": {"r²SCAN+rVV10": -2.19, "rev-vdW-DF2": -1.83, "optB88-vdW": -2.14, "HSE06-D3(BJ)": -2.18, "ωB97M-V": -2.24, "spread": "0.41 eV (19%)"}, "vibrations": "calculated", "desorption": {"log10_rate_constant_per_second": {"r²SCAN+rVV10": [-2.5, 2.2, 5.5], "rev-vdW-DF2": [5.7, 8.3], "optB88-vdW": [-1.9, 2.7], "HSE06-D3(BJ)": [-2.4, 2.3, 5.5], "ωB97M-V": [-3.2, 5.0]}}}, "fastest_reaction_by_r²SCAN+rVV10_at_250_C": {"equation": "O–H* + Hf(NMe₂)₄ → O–Hf(NMe₂)₃* + HNMe₂", "doubts": ["Some of these results are doubtful; see the notes after them."], "sort": "exchange of its NMe₂ with the face's O–H", "lengths_at_its_top_Å": {"O–H, parting": 1.1, "H–N, forming": 1.5, "Hf–O, forming": 2.56}, "barrier_eV": {"r²SCAN+rVV10": 0.13, "rev-vdW-DF2": 0.16, "optB88-vdW": 0.12, "HSE06-D3(BJ)": 0.13, "ωB97M-V": 0.11, "spread": "0.05 eV (38%)"}, "desorption_barrier_of_the_by_product_eV": {"r²SCAN+rVV10": 1.08, "optB88-vdW": 1.08, "HSE06-D3(BJ)": 0.92, "ωB97M-V": 1.17}, "vibrations": "calculated and estimated", "notes_on_the_results": {"doubts": ["Another proposed path, which might be lower, came to nothing in DFT."]}}, "log10_rate_of_the_fastest_reaction_per_site_per_second": {"r²SCAN+rVV10": [4.1, 4.1, 4.0], "rev-vdW-DF2": [4.1, 4.1, 3.9], "optB88-vdW": [4.1, 4.1, 4.0], "HSE06-D3(BJ)": [4.1, 4.1, 4.0], "ωB97M-V": [4.1, 4.1, 4.0], "spread": [0.0, 0.0, 0.1]}, "other_reactions": [{"equation": "Hf(NMe₂)₄ → HfC₈H₂₄N₄(H)*, with what it took from the face in brackets", "no_result": "DFT followed it, but its top, its product or its rate was unsound, so its values are left out. As calculated it wasn't clearly faster than those that are given, though it might be."}, {"equation": "Hf(NMe₂)₄ → Hf(NMe₂)₃* + NMe₂*", "no_result": "DFT followed it, but its top, its product or its rate was unsound, so its values are left out. As calculated it wasn't clearly faster than those that are given, though it might be."}], "notes_on_the_results": {"doubts": ["The face has rearranged under the bound molecule, in that 1 of its Hf–O bonds parted. The binding includes that, and no barrier to it was searched for."]}}}, "inhibitor_on_the_clean_surfaces": {"Ru(0001)": {"cell": "1.01 nm², 64 atoms before the gas, 3×3 k-points and 510 eV", "whole_molecule": {"held_by": "5 bonds between its C and the face's Ru and 1 bond between its N and the face's Ru", "shortest_distances_Å": {"its C to the face's Ru": 2.15, "its N to the face's Ru": 2.22}, "its_most_stretched_bond": "C–C, by 5%", "bader_charge_of_the_bound_molecule_e": -0.34, "binding_energy_eV": {"r²SCAN+rVV10": -3.61, "rev-vdW-DF2": -3.14, "optB88-vdW": -2.86, "spread": "0.75 eV (21%)"}, "vibrations": "calculated", "desorption": {"log10_prefactor_per_second_at_250_C": 20.0, "log10_rate_constant_per_second": {"r²SCAN+rVV10": [-23.0, -14.8, -9.2], "rev-vdW-DF2": [-17.4, -10.2, -5.4], "optB88-vdW": [-14.1, -7.6, -3.2], "spread": [8.9, 7.2, 6.0]}}}, "fastest_reaction_by_r²SCAN+rVV10_at_250_C": {"equation": "toluidine → C₇H₈N* + H*, by C–H scission", "doubts": ["Some of these results are doubtful; see the notes after them."], "sort": "scission of one of its C–H bonds", "lengths_at_its_top_Å": {"C–H, parting": 1.45}, "bader_charge_of_the_gas's_atoms_at_its_end_e": -0.83, "barrier_eV": {"r²SCAN+rVV10": 0.85, "rev-vdW-DF2": 0.79, "optB88-vdW": 0.86, "spread": "0.07 eV (8%)"}, "top_eV": {"r²SCAN+rVV10": -2.76, "rev-vdW-DF2": -2.35, "optB88-vdW": -2.0, "spread": "0.76 eV (28%)"}, "reaction_energy_eV": {"r²SCAN+rVV10": -3.53, "rev-vdW-DF2": -3.1, "optB88-vdW": -2.78, "spread": "0.75 eV (21%)"}, "vibrations": "calculated", "log10_prefactor_per_second_at_250_C": 13.2, "notes_on_the_results": {"doubts": ["By r²SCAN+rVV10 at 250 °C its H could return within a second, so its rate holds only if that H is carried off."]}}, "other_reactions": [{"equation": "toluidine → C₇H₈N* + H*, by N–H scission", "doubts": ["Some of these results are doubtful; see the notes after them."], "r²SCAN+rVV10": {"reaction_energy_eV": -3.65}, "notes_on_the_results": {"doubts": ["Its reaction energy is that of a lower form of the product, to which no way was calculated."]}}]}, "HfO₂": {"cell": "1.19 nm², 105 atoms before the gas, 1×1 k-points and 540 eV", "whole_molecule": {"held_by": "1 bond between its N and the face's Hf and 1 hydrogen bond between its H and the face's O", "shortest_distances_Å": {"its N to the face's Hf": 2.46, "its H to the face's O": 1.94}, "bader_charge_of_the_bound_molecule_e": 0.05, "binding_energy_eV": {"r²SCAN+rVV10": -1.54, "rev-vdW-DF2": -1.3, "optB88-vdW": -1.57, "ωB97M-V": -1.66}, "vibrations": "calculated", "desorption": {"log10_prefactor_per_second_at_250_C": 18.8, "log10_rate_constant_per_second": {"r²SCAN+rVV10": [1.9, 5.1, 7.3], "rev-vdW-DF2": [4.8, 7.5, 9.3], "optB88-vdW": [1.5, 4.8, 7.0], "HSE06-D3(BJ)": [0.0, 3.6, 6.0], "ωB97M-V": [0.5, 4.0, 6.3], "spread": [4.8, 3.9, 3.3]}}}, "fastest_reaction_by_r²SCAN+rVV10_at_250_C": {"equation": "OH* + toluidine → C₇H₈N* + H₂O", "doubts": ["Some of these results are doubtful; see the notes after them."], "sort": "condensation of its N–H with the face's O–H group", "lengths_at_its_top_Å": {"N–H, parting": 1.46, "H–O, forming": 1.1, "Hf–N, forming": 2.27}, "barrier_eV": {"r²SCAN+rVV10": 1.11, "rev-vdW-DF2": 1.05, "optB88-vdW": 1.13, "HSE06-D3(BJ)": 1.14, "ωB97M-V": 1.24, "spread": "0.19 eV (17%)"}, "top_eV": {"r²SCAN+rVV10": -0.44, "rev-vdW-DF2": -0.25, "optB88-vdW": -0.45, "HSE06-D3(BJ)": -0.56, "ωB97M-V": -0.42, "spread": "0.31 eV (70%)"}, "the_same_with_the_product_settled_to_a_lower_form_which_the_rates_do_not_use_eV": {"r²SCAN+rVV10": 0.21, "rev-vdW-DF2": 0.32, "optB88-vdW": 0.21, "HSE06-D3(BJ)": 0.01, "ωB97M-V": 0.17, "spread": "0.31 eV (148%)"}, "vibrations": "calculated", "notes_on_the_results": {"doubts": ["Its rate has the by-product leave before the product takes its settled form. If the two go together, the reaction may last more readily than its rate says, by up to 3.0 decades in r²SCAN+rVV10 at 250 °C."]}}, "other_reactions": [{"equation": "toluidine → toluidine*, which only swaps a proton with the face", "r²SCAN+rVV10": {"reaction_energy_eV": -1.54}, "notes_on_the_results": {"doubts": ["At 250 °C its product mostly falls back.", "Bonds other than its own changed too, and the energies include that.", "Its product is the whole molecule again, so its energy is no scission's, and its rate is only that of the swap."]}}]}}, "inhibitor_layers": {"Ru(0001)": {"form": "a layer of C₇H₈N from toluidine, held by C–Ru and N–Ru bonds (toluidine → C₇H₈N* + ½ H₂)", "molecules_in_the_cell": 3, "molecules_per_nm2": 1.9, "height_Å": 4.1, "bonds_to_the_face": {"C–Ru": {"for_each_molecule": 5.0, "mean_Å": 2.29}, "N–Ru": {"for_each_molecule": 1.0, "mean_Å": 2.14}}, "share_of_the_face_hidden_from_above": 0.84, "widest_opening_from_above_Å": 1.8, "widest_opening_with_one_missing_Å": 6.1, "energy_of_adding_the_first_eV": {"r²SCAN+rVV10": -2.99, "rev-vdW-DF2": -2.58, "optB88-vdW": -2.37, "spread": "0.62 eV (21%)"}}, "HfO₂": {"form": "a layer of C₇H₈N from toluidine, held by N–Hf bonds, in place of some of the face's OH (toluidine + OH* → C₇H₈N* + H₂O)", "molecules_in_the_cell": 5, "molecules_per_nm2": 4.2, "height_Å": 5.1, "bonds_to_the_face": {"N–Hf": {"for_each_molecule": 1.6, "mean_Å": 2.26}, "C–Hf": {"for_each_molecule": 0.2, "mean_Å": 2.74}}, "hydrogen_bonds": {"its N–H to the face's O": {"for_each_molecule": 0.2, "mean_Å": 2.11}}, "share_of_the_face_hidden_from_above": 0.98, "widest_opening_from_above_Å": 0.4, "widest_opening_with_one_missing_Å": 2.7, "face's_protons_left_in_the_cell": {"O–H": 3}, "energy_of_adding_the_first_eV": {"r²SCAN+rVV10": 0.21, "rev-vdW-DF2": 0.32, "optB88-vdW": 0.21, "HSE06-D3(BJ)": 0.0, "ωB97M-V": 0.17, "spread": "0.32 eV (152%)"}, "loss_by_heat": {"equation": "C₇H₈N* + H* → toluidine", "top_eV": {"r²SCAN+rVV10": 0.66, "rev-vdW-DF2": 0.6, "optB88-vdW": 0.64, "HSE06-D3(BJ)": 0.67, "ωB97M-V": 0.76, "spread": "0.16 eV (24%)"}, "note": "In r²SCAN+rVV10 its top is crossed far faster than this, and the rate is set by the escape of what leaves.", "reaction_energy_with_the_by_product_adsorbed_eV": {"r²SCAN+rVV10": 0.32, "rev-vdW-DF2": 0.27, "optB88-vdW": 0.27, "HSE06-D3(BJ)": 0.33, "ωB97M-V": 0.31, "spread": "0.06 eV (19%)"}, "reaction_energy_with_the_by_product_in_the_gas_eV": {"r²SCAN+rVV10": 1.54, "rev-vdW-DF2": 1.27, "optB88-vdW": 1.59, "HSE06-D3(BJ)": 1.51, "ωB97M-V": 1.72, "spread": "0.45 eV (29%)"}, "vibrations": "calculated", "log10_rate_per_molecule_per_second": {"r²SCAN+rVV10": [1.5, 4.9, 7.1], "rev-vdW-DF2": [4.8, 8.8], "optB88-vdW": [1.0, 4.4, 6.7], "HSE06-D3(BJ)": [1.9, 5.2, 7.3], "ωB97M-V": [-0.6, 3.2, 5.7]}}, "notes_on_the_results": {"doubts": ["At 200 °C, with the inhibitor at 100 Pa and what it gives off at 0.1 Pa, this layer's free energy is about 0.9 eV a cell above that of the clean face, by r²SCAN+rVV10 and a lone molecule's thermal terms. So it would fill only with more of the inhibitor, or less of that gas."]}}}, "precursor_on_a_full_layer": {"Ru(0001)": {"cell": "1.57 nm², with 148 atoms in the slab and its layer, 2×2 k-points and a cutoff of 510 eV", "whole_molecule": {"held_by": "no bond or hydrogen bond, going by distances", "shortest_distances_Å": {"its H to an inhibitor's H": 2.18}, "height_of_its_Hf_above_the_undisturbed_layer's_highest_heavy_atom_Å": 3.0, "bader_charge_of_the_bound_molecule_e": 0.02, "binding_energy_eV": {"r²SCAN+rVV10": -0.88, "rev-vdW-DF2": -0.72, "optB88-vdW": -1.01, "spread": "0.29 eV (33%)"}, "vibrations": "estimated", "desorption": {"log10_prefactor_per_second_at_250_C": 19.1, "log10_rate_constant_per_second": {"r²SCAN+rVV10": [11.8, 12.9], "rev-vdW-DF2": [11.9, "at once", "at once"], "optB88-vdW": [8.3, 10.4, 11.8]}}}, "fastest_reaction_by_r²SCAN+rVV10_at_250_C": {"equation": "[C₇H₇N]H* + Hf(NMe₂)₄ → [C₇H₇N]Hf(NMe₂)₃* + HNMe₂, where the inhibitor's group is in square brackets", "sort": "an attack at the inhibitor's own N–H", "lengths_at_its_top_Å": {"N–H, parting": 1.42, "H–N, forming": 1.2, "Hf–N, forming": 3.76}, "barrier_eV": {"rev-vdW-DF2": 0.9, "optB88-vdW": 0.97}, "reaction_energy_with_the_by_product_in_the_gas_eV": {"r²SCAN+rVV10": -0.5, "rev-vdW-DF2": -0.31}, "vibrations": "estimated", "log10_prefactor_per_second_at_250_C": 10.9}, "log10_rate_of_the_fastest_reaction_per_site_per_second": {"rev-vdW-DF2": [-6.0, -5.7, -5.5], "optB88-vdW": [-3.3, -3.5, -3.6]}, "other_reactions": [{"equation": "Hf(NMe₂)₄ → C₈H₂₃HfN₄* + H*, by C–H scission", "doubts": ["Some of these results are doubtful; see the notes after them."], "r²SCAN+rVV10": {"reaction_energy_eV": -0.24}, "notes_on_the_results": {"doubts": ["Its saddle wasn't followed down to the reactants and the products."]}}]}, "HfO₂": {"note": "These take the layer as given, though r²SCAN+rVV10 doesn't show it to stay at 150 or 250 or 350 °C.", "cell": "1.19 nm², with 175 atoms in the slab and its layer, 1×1 k-points and a cutoff of 540 eV", "not_searched": ["The clean face's reaction Hf(NMe₂)₄ → Hf(NMe₂)₃* + NMe₂* wasn't searched here."], "whole_molecule": {"held_by": "no bond or hydrogen bond, going by distances", "shortest_distances_Å": {"its H to an inhibitor's H": 2.16}, "height_of_its_Hf_above_the_undisturbed_layer's_highest_heavy_atom_Å": 3.1, "bader_charge_of_the_bound_molecule_e": 0.01, "binding_energy_eV": {"r²SCAN+rVV10": -0.67, "rev-vdW-DF2": -0.59, "optB88-vdW": -0.92, "HSE06-D3(BJ)": -0.71, "ωB97M-V": -0.77, "spread": "0.33 eV (49%)"}, "vibrations": "estimated", "desorption": {"log10_rate_constant_per_second": {"r²SCAN+rVV10": [12.4, "at once", "at once"], "rev-vdW-DF2": ["at once", "at once", "at once"], "optB88-vdW": [9.5, 11.4, 12.6], "HSE06-D3(BJ)": [11.9, "at once", "at once"], "ωB97M-V": [11.3, "at once"]}}}, "fastest_reaction_by_r²SCAN+rVV10_at_250_C": {"equation": "Hf(NMe₂)₄ → HfC₈H₂₄N₄(H)*, with what it took from the face in brackets", "doubts": ["Its way in between the inhibitors wasn't followed all the way from the gas, and may have a higher point.", "Some of these results are doubtful; see the notes after them."], "sort": "a reaction in which the face's O–H bond parts", "lengths_at_its_top_Å": {"O–H, parting": 1.35, "N–H, forming": 1.24}, "barrier_eV": {"r²SCAN+rVV10": 3.13, "rev-vdW-DF2": 3.15, "optB88-vdW": 3.06, "HSE06-D3(BJ)": 3.24, "ωB97M-V": 3.22, "spread": "0.18 eV (6%)"}, "reaction_energy_eV": {"r²SCAN+rVV10": 0.62, "rev-vdW-DF2": 0.62, "optB88-vdW": 0.2, "HSE06-D3(BJ)": 0.61, "ωB97M-V": 0.69, "spread": "0.49 eV (79%)"}, "vibrations": "estimated", "log10_prefactor_per_second_at_250_C": 9.0, "notes_on_the_results": {"doubts": ["Its product has a HfC₈H₂₅N₄ with no bond to the face or the layer. Whether that would stay wasn't calculated.", "Other bonds changed too, or an inhibitor was pushed up, and the energies include that."]}}, "log10_rate_of_the_fastest_reaction_per_site_per_second": {"r²SCAN+rVV10": [-36.0, -30.3, -26.4], "rev-vdW-DF2": [-37.1, -31.2, -27.2], "optB88-vdW": [-32.2, -27.2, -23.8], "HSE06-D3(BJ)": [-36.7, -30.9, -26.9], "ωB97M-V": [-35.8, -30.2, -26.3], "spread": [4.9, 4.0, 3.4]}}}, "precursor_on_a_layer_with_one_molecule_missing": {"Ru(0001)": {"cell": "1.57 nm², with 132 atoms in the slab and its layer, 2×2 k-points and a cutoff of 510 eV", "not_searched": ["No further reaction was searched, since in the learned potential the precursor reacts freely with the face itself."], "whole_molecule": {"held_by": "bonding of its Hf to the face's Ru and bonding of its N to the face's Ru", "shortest_distances_Å": {"its N to the face's Ru": 2.19, "its Hf to the face's Ru": 2.98}, "height_of_its_Hf_above_the_undisturbed_layer's_highest_heavy_atom_Å": -0.1, "bader_charge_of_the_bound_molecule_e": 0.05, "binding_energy_eV": {"r²SCAN+rVV10": -2.41, "rev-vdW-DF2": -1.79, "optB88-vdW": -1.92, "spread": "0.62 eV (26%)"}, "vibrations": "estimated", "desorption": {"log10_prefactor_per_second_at_250_C": 24.6, "log10_rate_constant_per_second": {"r²SCAN+rVV10": [-3.7, 5.4], "rev-vdW-DF2": [3.7, 7.7, 10.4], "optB88-vdW": [2.1, 6.4, 9.3]}}}, "fastest_reaction_by_r²SCAN+rVV10_at_250_C": {"equation": "Hf(NMe₂)₄ → C₈H₂₃HfN₄* + H*, by C–H scission", "sort": "scission of one of its C–H bonds", "lengths_at_its_top_Å": {"C–H, parting": 1.47}, "barrier_eV": {"r²SCAN+rVV10": 0.29, "rev-vdW-DF2": 0.26, "optB88-vdW": 0.34, "spread": "0.08 eV (28%)"}, "top_eV": {"r²SCAN+rVV10": -2.12, "rev-vdW-DF2": -1.53, "optB88-vdW": -1.58, "spread": "0.59 eV (28%)"}, "reaction_energy_eV": {"r²SCAN+rVV10": -2.92, "rev-vdW-DF2": -2.28, "optB88-vdW": -2.32, "spread": "0.64 eV (22%)"}, "vibrations": "estimated", "log10_prefactor_per_second_at_250_C": 13.4}}, "HfO₂": {"note": "These take the layer as given, though r²SCAN+rVV10 doesn't show it to stay at 150 or 250 or 350 °C.", "cell": "1.19 nm², with 161 atoms in the slab and its layer, 1×1 k-points and a cutoff of 540 eV", "not_searched": ["The clean face's reaction Hf(NMe₂)₄ → Hf(NMe₂)₃* + NMe₂* wasn't searched here."], "whole_molecule": {"held_by": "no bond or hydrogen bond, going by distances", "shortest_distances_Å": {"its Hf to an inhibitor's H": 3.0}, "height_of_its_Hf_above_the_undisturbed_layer's_highest_heavy_atom_Å": 1.2, "bader_charge_of_the_bound_molecule_e": 0.01, "binding_energy_eV": {"r²SCAN+rVV10": -0.95, "rev-vdW-DF2": -0.73, "optB88-vdW": -1.17, "HSE06-D3(BJ)": -0.92, "ωB97M-V": -1.12, "spread": "0.44 eV (46%)"}, "vibrations": "estimated", "desorption": {"log10_prefactor_per_second_at_250_C": 19.1, "log10_rate_constant_per_second": {"r²SCAN+rVV10": [9.1, 11.1, 12.3], "rev-vdW-DF2": ["at once", "at once"], "optB88-vdW": [6.4, 8.9, 10.5], "HSE06-D3(BJ)": [9.5, 11.4, 12.6], "ωB97M-V": [7.1, 9.4, 10.9]}}}, "fastest_reaction_by_r²SCAN+rVV10_at_250_C": {"equation": "Hf(NMe₂)₄ → HfC₈H₂₄N₄(H)*, with what it took from the face in brackets", "doubts": ["Some of these results are doubtful; see the notes after them."], "sort": "a reaction in which the face's O–H bond parts", "lengths_at_its_top_Å": {"O–H, parting": 1.16, "N–H, forming": 1.4}, "barrier_eV": {"r²SCAN+rVV10": 0.67, "rev-vdW-DF2": 0.7, "optB88-vdW": 0.65, "HSE06-D3(BJ)": 0.76, "ωB97M-V": 0.68, "spread": "0.11 eV (16%)"}, "top_eV": {"r²SCAN+rVV10": -0.28, "rev-vdW-DF2": -0.04, "optB88-vdW": -0.53, "HSE06-D3(BJ)": -0.16, "ωB97M-V": -0.45, "spread": "0.49 eV (175%)"}, "reaction_energy_eV": {"r²SCAN+rVV10": -0.86, "rev-vdW-DF2": -0.71, "optB88-vdW": -1.2, "HSE06-D3(BJ)": -0.75, "ωB97M-V": -1.02, "spread": "0.49 eV (57%)"}, "vibrations": "calculated and estimated", "log10_prefactor_per_second_at_250_C": 9.1, "notes_on_the_results": {"doubts": ["By r²SCAN+rVV10 at 250 °C its product mostly falls back, so its rate rests on the assumed further step, and would be higher if that is quicker."]}}, "other_reactions": [{"equation": "[C₇H₇N]H* + Hf(NMe₂)₄ → [C₇H₇N]Hf(NMe₂)₃* + HNMe₂, where the inhibitor's group is in square brackets, and the product has changes beyond this equation (1 more N–H bond formed with the surface's H)", "doubts": ["Some of these results are doubtful; see the notes after them."], "r²SCAN+rVV10": {"reaction_energy_with_the_by_product_in_the_gas_eV": -0.15}, "notes_on_the_results": {"doubts": ["Its saddle wasn't followed down to the reactants and the products.", "Other bonds changed too, or an inhibitor was pushed up, and the energies include that."]}}]}}, "comparison": {"about": "These are calculated steps on ideal slabs, and no forecast of whether or where a film grows, even where the methods agree. A rule that we built on such steps called 22 of 50 published cases of selective deposition rightly (44%), where always saying “no selectivity” gets 25. What follows comes from the same states as the rates above. The precursor's uptake is how often an empty site gains it for at least a second. Where the bound molecule stays that long, every collision is assumed to count, less any that a calculated saddle before that state turns back. Otherwise it's the collisions times the chance of its likeliest reaction that leaves its central atom there. It has a range where a product can fall back or carry that atom off, or where the whole molecule, if it ignored its neighbours, would fill most sites but leaves within a second, as the further step that uses that state up takes a second or no time. Where r²SCAN+rVV10 has a by-product leave within that second, its calculated exit is the further step, and gives no range. By our own criterion the inhibitor stays where a lone molecule takes the layer's form within 100 s at 100 Pa, and then can't return to the gas within a second. A form that loses an H to a metal, or an acidic one to a bare metallic nitride's N or a metal's adsorbed O (whose hop to the metal is assumed), stays instead unless it's over 0.2 eV uphill in free energy, with that H adsorbed or gone as H₂ at 0.1 Pa, and always where we lack the H's energy. The layer is then taken to be complete, unless heat removes one of its molecules, or takes one over the top of a scission on a metal (other than a β hydrogen's), within a second, which may only thin it, and the precursor then has no rate. Nor has it where a form that wouldn't last crosses such a top, or loses one of two fragments other than H, sooner than it returns to the gas. Otherwise, where no form stays the surface is taken to be clean, though a few molecules may still break there, and where only another form does, whose layer wasn't calculated, the precursor has no rate. A layer is full by our own cut-off on what a further molecule gains, and a missing molecule's site is as it was before the inhibitor came. Further bonds, cross-links and reactions of a molecule's leftover ligands are left out, and only a few sorts of loss were searched. A form that has given off a by-product is assumed not to return, though on a hydroxylated oxide it might, by taking a neighbouring OH's proton.", "the_inhibitor's_fate": {"Ru(0001)": {"note": "These leave out its decomposition, which has no calculated rate.", "r²SCAN+rVV10": ["stays unless it decomposes", "stays unless it decomposes", "stays unless it decomposes"], "rev-vdW-DF2": ["stays unless it decomposes", "stays unless it decomposes", "stays unless it decomposes"], "optB88-vdW": ["stays unless it decomposes", "stays unless it decomposes", "stays unless it decomposes"]}, "HfO₂": {"r²SCAN+rVV10": ["reacts too slowly to stay", "thins or decomposes", "thins or decomposes"], "rev-vdW-DF2": ["has no known fate (its layer's energies and a lone molecule's disagree)", "has no known fate (its layer's energies and a lone molecule's disagree)", "thins or decomposes"], "optB88-vdW": ["reacts too slowly to stay", "thins or decomposes", "thins or decomposes"], "ωB97M-V": ["reacts too slowly to stay", "thins or decomposes", "thins or decomposes"]}}, "log10_of_the_precursor's_uptake_on_Ru(0001)_over_that_on_HfO₂": {"without the inhibitor": {"r²SCAN+rVV10": [0.0, 0.0, 0.0], "rev-vdW-DF2": [0.0, 0.0, 0.2], "optB88-vdW": [0.0, 0.0, 0.0], "spread": [0.0, 0.0, 0.2]}}, "at_250_C": {"the inhibitor": "By r²SCAN+rVV10, on Ru(0001) the inhibitor stays unless it decomposes, and on HfO₂ it thins or decomposes. On Ru(0001) no rate is given for the layer's loss by heat or H₂O. On HfO₂ heat removes a better-held molecule of the layer in about 10^-5 s (C₇H₈N* + H* → toluidine, +1.5 eV). What that leaves can differ from the calculated gap. By rev-vdW-DF2, on HfO₂ it has no known fate (its layer's energies and a lone molecule's disagree).", "without the inhibitor": "By r²SCAN+rVV10, on Ru(0001) the precursor binds by 4.0 eV and stays, and is assumed to be taken up at every collision, which is an upper limit, as any barrier on its way in is left out. On HfO₂ the precursor is taken up by reacting (O–H* + Hf(NMe₂)₄ → O–Hf(NMe₂)₃* + HNMe₂), at about 10^4 s⁻¹. Its calculated uptake is within tenfold on the two by all 3 methods. It's over 1 s⁻¹ on both by all 3 methods."}}, "run_times": {"about": "Measured hours of all the calculations that this pair draws on, most of which other records share. A card is a GPU.", "programs": ["dft", "dft", "PET-MAD-S 1.6.0", "simple-dftd3 1.7"], "r²SCAN+rVV10": {"core_hours": 1722.25}, "rev-vdW-DF2": {"core_hours": 195.0}, "optB88-vdW": {"core_hours": 179.42}, "HSE06-D3(BJ)": {"core_hours": 168.77, "card_hours": 0.07}, "ωB97M-V": {"core_hours": 623.11, "card_hours": 0.16}, "searches, and other runs": {"core_hours": 603.13, "card_hours": 0.38}}}